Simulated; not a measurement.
{"material": "amorphous SiO₂/largely crystalline HfO₂ with an oxide layer of 50% Ba and 50% Y", "family": "dipole layers between amorphous silica and largely crystalline hafnia", "design": {"dopant": "Y", "codopant": "Ba", "share": 50}, "added_cations_1e14_per_cm2": {"Ba": 3.63, "Y": 3.63}, "method": "Learned potentials made this structure. NEP89 quenched the two films, and PET-MAD relaxed them, and then, with every mass set to 25 u, melted the middle of the stack at 5000 K, held it at 3200 K for 4.5 ps, cooled it to 1400 K in 9 ps and then to 100 K, and relaxed it. r²SCAN at 500 eV (PAW, Γ point, dipole correction) then relaxed it for up to 12 steps, towards 0.12 eV/Å. Atoms tagged 0 stayed where the potentials put them, and those tagged 2 moved as one body. The undoped stacks' and crystalline oxides' values were calculated beforehand in the DFT code, with the same PAW files. A threshold shift is the vacuum step of a blank, which is the same stack with a layer of HfO₂, less this stack's.", "check_against_measurements": "This method missed its check: for six elements, differences between mean shifts were 0.32 V off, where 0.25 was allowed and predicting no change gives 0.44. That supports a large change's direction, and not its size. The other quantities are unchecked. No measured shift was compared for Ba. Measured with Y alone, in other stacks: −0.14 V for 0.1 nm of its oxide, and −0.22 V for 0.7 nm (Zheng et al., IEEE Transactions on Electron Devices, 2022).", "limits": "There is no silicon channel, gate metal or fixed charge, and the layer was put at the interface by hand. The potentials have no explicit long-range electrostatics. PET-MAD's energies favour large dipoles more than r²SCAN's do, so it probably exaggerates differences between layers. The slab's free faces can set its gap. The melt's height is fixed by an assumed volume for each oxide, which the added thickness mostly repeats.", "note": "This is one small glass. Its step scatters from glass to glass by 0.6 to 1.2 V, depending on the layer, so only the mean of many is a prediction. A state's shares are as the DFT code divides it among the atoms, and another division would give other shares.", "zero_of_the_shifts": "The blank only adds HfO₂ to HfO₂, which should shift nothing, yet its vacuum step lies 0.26 ± 0.05 V from that of the stack with no layer, for an unknown cause. So the zero of these shifts is unsure by about that much, and those from the blank were mostly more negative than the measured ones.", "threshold_shift_of_all_cells_V": {"mean": -1.091, "standard_error": 0.063, "cells": 128, "mean_from_the_stack_with_no_layer": -0.827}, "r2SCAN": {"vacuum_step_hafnia_less_silica_eV": -0.053, "slab_gap_eV": 3.259, "highest_filled_state_shares": {"O": 0.96, "Si": 0.0, "Hf": 0.04, "Ba": 0.0, "Y": 0.0}, "lowest_empty_state_shares": {"O": 0.56, "Si": 0.11, "Hf": 0.01, "Ba": 0.27, "Y": 0.04}, "threshold_shift_V": -0.923, "largest_force_left_eV_per_angstrom": 0.109, "dopants": {"Ba": {"effective_coordination_number": 4.96, "oxygen_bond_angstrom": 2.638, "share_of_its_oxygens_on_Si": 0.62, "share_of_its_oxygens_on_Hf": 0.43}, "Y": {"effective_coordination_number": 5.03, "oxygen_bond_angstrom": 2.227, "share_of_its_oxygens_on_Si": 0.5, "share_of_its_oxygens_on_Hf": 0.61}}, "Si_O_Si_bridges": 41, "oxygens_on_one_Si": 14, "O_O_bonds": 0}, "structure_from_the_learned_potentials": {"cell_angstrom": [10.5, 10.5, 30.0], "elements": "O O O O O O Si O Si Si Si O O O O O Si Si Si O O O O O O Si Si Si O O O Si O O O O Si O O O O Si O O O O Si Si O O Si Si O O Si O O O O O Si Si Si Si O O O Si O O O Si O O Hf O O Hf O Hf O O O Hf O Hf O O O O Hf O Hf Hf Hf Hf O O O O O O Hf O O O Hf O Hf O O O O Hf O O Hf Hf O O O Hf O O Hf O Hf O O O Hf Hf O O O Hf Hf O O O O Hf O O O O Ba O Y Y Ba Y O Ba O Y Ba O O O O O", "tags": "101110011011010001010010011000100001011110010000100011110011111001010101211122122221221112212111211211222111121122221212211221122111221221112221111111111111111111", "positions_angstrom": [[8.148, 2.69, 9.973], [5.072, 6.774, 6.69], [6.37, 5.345, 9.382], [7.208, 6.003, 13.975], [0.272, 5.9, 13.141], [7.881, 7.636, 6.352], [1.552, 8.604, 6.695], [4.809, 6.804, 10.348], [4.753, 5.26, 9.705], [4.148, 9.952, 6.527], [9.013, 3.759, 10.84], [1.017, 8.122, 12.166], [2.979, 3.093, 6.597], [7.976, 4.565, 11.845], [3.766, 5.393, 8.419], [9.77, 1.144, 8.784], [4.413, 2.364, 6.828], [6.797, 0.539, 11.654], [8.202, 1.289, 9.188], [4.458, 3.998, 10.714], [1.189, 4.68, 8.179], [5.832, 3.13, 6.52], [2.767, 10.019, 12.398], [2.469, 7.542, 7.559], [9.342, 5.638, 5.631], [1.356, 6.493, 11.959], [4.002, 0.501, 12.0], [9.357, 4.074, 6.078], [6.7, 7.83, 8.544], [0.802, 9.751, 7.558], [1.015, 6.353, 10.346], [0.252, 5.694, 9.04], [4.373, 0.968, 5.98], [9.897, 6.681, 8.039], [2.63, 5.498, 6.096], [7.22, 7.46, 11.164], [3.447, 0.871, 8.981], [8.019, 3.406, 14.239], [0.843, 9.967, 10.252], [8.546, 3.565, 19.362], [2.806, 6.093, 12.366], [7.42, 2.819, 6.8], [1.883, 1.278, 8.798], [5.666, 4.147, 13.048], [0.444, 3.66, 5.99], [4.423, 2.023, 8.417], [1.805, 4.212, 6.722], [0.62, 0.262, 8.798], [7.913, 0.244, 12.743], [3.784, 10.035, 8.12], [9.432, 7.019, 6.499], [6.34, 7.835, 6.966], [5.426, 10.222, 12.222], [9.626, 4.841, 9.83], [6.458, 6.946, 9.883], [1.559, 6.54, 15.458], [8.34, 2.939, 5.392], [7.462, 1.465, 7.733], [0.397, 4.136, 15.399], [3.875, 0.633, 10.45], [5.055, 3.111, 11.957], [7.29, 4.52, 13.309], [0.352, 5.634, 14.808], [3.541, 6.37, 7.145], [8.438, 3.956, 7.476], [7.418, 0.21, 10.15], [2.795, 9.296, 5.822], [7.102, 4.146, 18.822], [5.598, 9.187, 6.402], [0.282, 10.443, 12.867], [0.24, 7.899, 5.956], [1.201, 9.701, 11.807], [7.77, 3.097, 22.59], [1.304, 8.521, 20.751], [0.058, 6.86, 20.418], [3.957, 2.024, 12.615], [7.769, 10.098, 22.59], [3.931, 1.344, 23.087], [2.49, 8.26, 17.051], [1.266, 6.593, 24.182], [7.814, 1.346, 24.547], [10.298, 6.595, 22.788], [10.297, 3.094, 22.79], [3.142, 2.897, 20.429], [2.561, 4.843, 24.558], [1.266, 3.093, 24.183], [9.309, 8.484, 20.935], [4.115, 9.862, 18.88], [9.33, 1.423, 20.862], [7.813, 4.845, 24.545], [6.52, 3.092, 24.177], [1.347, 1.623, 20.615], [9.183, 4.844, 23.075], [10.462, 3.177, 20.217], [3.356, 6.41, 16.758], [5.131, 9.93, 20.545], [0.12, 1.343, 24.603], [10.046, 4.973, 20.987], [6.708, 10.492, 19.439], [5.374, 1.342, 24.608], [7.308, 4.557, 17.237], [1.359, 6.785, 18.869], [1.266, 10.092, 24.183], [0.119, 4.844, 24.604], [2.52, 6.597, 22.601], [4.083, 6.807, 18.666], [7.936, 8.584, 19.214], [4.039, 4.737, 20.924], [1.964, 3.047, 17.492], [10.296, 10.093, 22.791], [8.216, 1.444, 17.319], [1.21, 9.986, 18.676], [5.044, 10.093, 22.795], [6.52, 6.592, 24.176], [2.561, 1.346, 24.559], [5.373, 8.342, 24.608], [2.62, 8.487, 19.122], [9.184, 1.344, 23.075], [4.236, 1.252, 20.992], [2.518, 3.098, 22.6], [7.771, 6.597, 22.59], [5.049, 6.462, 20.371], [6.359, 8.113, 20.357], [2.561, 8.346, 24.557], [3.933, 8.343, 23.085], [3.94, 8.261, 20.937], [10.325, 0.564, 17.156], [5.373, 4.843, 24.608], [7.812, 8.345, 24.544], [6.301, 2.728, 18.954], [0.318, 10.279, 20.472], [7.994, 1.489, 19.265], [0.119, 8.342, 24.605], [5.044, 3.093, 22.795], [7.372, 8.234, 17.361], [6.52, 10.092, 24.177], [9.184, 8.343, 23.074], [10.346, 9.37, 16.135], [3.501, 2.379, 18.545], [3.051, 4.475, 16.711], [5.045, 6.592, 22.793], [3.931, 4.843, 23.086], [2.518, 10.099, 22.6], [10.497, 2.523, 18.128], [4.938, 6.761, 15.692], [9.489, 6.326, 15.516], [4.909, 7.07, 12.956], [9.907, 1.523, 15.413], [9.475, 1.667, 13.33], [0.164, 7.509, 17.101], [8.849, 8.038, 12.92], [9.007, 3.324, 16.256], [1.81, 1.259, 16.586], [5.185, 1.03, 17.341], [1.661, 3.942, 19.439], [7.075, 6.483, 16.206], [2.048, 9.798, 15.038], [9.277, 10.247, 18.939], [6.232, 2.07, 11.568], [6.544, 5.414, 19.599], [10.052, 2.955, 11.75], [9.285, 7.063, 18.84]]}, "structure_after_r2SCAN": {"cell_angstrom": [10.5, 10.5, 30.0], "elements": "O O O O O O Si O Si Si Si O O O O O Si Si Si O O O O O O Si Si Si O O O Si O O O O Si O O O O Si O O O O Si Si O O Si Si O O Si O O O O O Si Si Si Si O O O Si O O O Si O O Hf O O Hf O Hf O O O Hf O Hf O O O O Hf O Hf Hf Hf Hf O O O O O O Hf O O O Hf O Hf O O O O Hf O O Hf Hf O O O Hf O O Hf O Hf O O O Hf Hf O O O Hf Hf O O O O Hf O O O O Ba O Y Y Ba Y O Ba O Y Ba O O O O O", "tags": "101110011011010001010010011000100001011110010000100011110011111001010101211122122221221112212111211211222111121122221212211221122111221221112221111111111111111111", "positions_angstrom": [[8.14, 2.695, 9.963], [5.072, 6.774, 6.69], [6.368, 5.351, 9.369], [7.16, 6.134, 13.893], [0.306, 5.975, 13.115], [7.881, 7.636, 6.352], [1.552, 8.604, 6.695], [4.802, 6.814, 10.317], [4.753, 5.264, 9.703], [4.148, 9.952, 6.527], [8.968, 3.806, 10.826], [1.03, 8.164, 12.122], [2.979, 3.093, 6.597], [7.903, 4.644, 11.765], [3.766, 5.393, 8.419], [9.77, 1.144, 8.784], [4.413, 2.364, 6.828], [6.798, 0.561, 11.658], [8.202, 1.289, 9.188], [4.458, 3.988, 10.69], [1.189, 4.68, 8.179], [5.832, 3.13, 6.52], [2.781, 10.04, 12.353], [2.469, 7.542, 7.559], [9.342, 5.638, 5.631], [1.378, 6.538, 11.926], [4.012, 0.53, 11.986], [9.357, 4.074, 6.078], [6.7, 7.83, 8.544], [0.802, 9.751, 7.558], [1.003, 6.379, 10.32], [0.252, 5.694, 9.04], [4.373, 0.968, 5.98], [9.897, 6.681, 8.039], [2.63, 5.498, 6.096], [7.193, 7.511, 11.147], [3.447, 0.871, 8.981], [8.002, 3.551, 14.163], [0.844, 9.966, 10.232], [8.52, 4.078, 19.116], [2.827, 6.101, 12.286], [7.42, 2.819, 6.8], [1.883, 1.278, 8.798], [5.635, 4.2, 13.034], [0.444, 3.66, 5.99], [4.423, 2.023, 8.417], [1.805, 4.212, 6.722], [0.62, 0.262, 8.798], [7.896, 0.261, 12.76], [3.784, 10.035, 8.12], [9.432, 7.019, 6.499], [6.34, 7.835, 6.966], [5.426, 10.242, 12.212], [9.611, 4.85, 9.799], [6.448, 6.95, 9.881], [1.584, 6.982, 15.306], [8.34, 2.939, 5.392], [7.462, 1.465, 7.733], [0.489, 4.588, 15.618], [3.911, 0.67, 10.44], [5.056, 3.141, 11.957], [7.247, 4.647, 13.25], [0.406, 5.983, 14.792], [3.541, 6.37, 7.145], [8.438, 3.956, 7.476], [7.414, 0.221, 10.156], [2.795, 9.296, 5.822], [7.047, 4.643, 18.652], [5.598, 9.187, 6.402], [0.297, 10.537, 12.816], [0.24, 7.899, 5.956], [1.205, 9.737, 11.796], [7.681, 3.641, 22.38], [1.262, 9.041, 20.58], [0.01, 7.381, 20.241], [3.961, 2.041, 12.624], [7.68, 10.642, 22.381], [3.842, 1.888, 22.877], [2.466, 8.738, 16.888], [1.177, 7.136, 23.972], [7.725, 1.89, 24.338], [10.209, 7.138, 22.579], [10.208, 3.638, 22.581], [3.106, 3.441, 20.214], [2.472, 5.387, 24.349], [1.177, 3.636, 23.973], [9.25, 9.011, 20.73], [4.074, 10.391, 18.686], [9.272, 1.93, 20.672], [7.724, 5.389, 24.336], [6.432, 3.636, 23.967], [1.306, 2.137, 20.432], [9.094, 5.388, 22.865], [10.403, 3.69, 20.064], [3.38, 6.911, 16.619], [5.094, 10.472, 20.345], [0.031, 1.887, 24.393], [9.956, 5.501, 20.783], [6.672, 11.013, 19.237], [5.285, 1.886, 24.398], [7.229, 4.998, 17.052], [1.335, 7.288, 18.716], [1.178, 10.636, 23.973], [0.03, 5.388, 24.395], [2.431, 7.14, 22.391], [4.066, 7.328, 18.507], [7.91, 9.108, 19.012], [3.984, 5.289, 20.719], [1.874, 3.625, 17.284], [10.207, 10.637, 22.582], [8.132, 1.905, 17.104], [1.181, 10.478, 18.508], [4.955, 10.637, 22.586], [6.431, 7.136, 23.966], [2.472, 1.89, 24.35], [5.284, 8.886, 24.398], [2.6, 8.992, 18.966], [9.095, 1.887, 22.865], [4.183, 1.789, 20.778], [2.43, 3.642, 22.39], [7.682, 7.141, 22.38], [5.033, 6.994, 20.214], [6.319, 8.647, 20.13], [2.472, 8.889, 24.347], [3.844, 8.887, 22.876], [3.901, 8.799, 20.738], [10.374, 1.015, 17.054], [5.284, 5.387, 24.398], [7.724, 8.888, 24.335], [6.254, 3.233, 18.832], [0.296, 10.804, 20.322], [7.965, 1.989, 19.056], [0.03, 8.886, 24.395], [4.956, 3.637, 22.586], [7.402, 8.72, 17.144], [6.432, 10.636, 23.967], [9.095, 8.887, 22.865], [10.409, 9.855, 15.957], [3.457, 2.989, 18.342], [3.109, 4.99, 16.547], [4.956, 7.136, 22.584], [3.842, 5.386, 22.877], [2.43, 10.643, 22.391], [10.434, 2.936, 17.999], [4.965, 7.281, 15.549], [9.511, 6.712, 15.364], [4.855, 7.264, 12.903], [10.01, 1.994, 15.308], [9.437, 1.755, 13.332], [0.17, 8.001, 16.942], [8.87, 8.125, 12.883], [8.965, 3.723, 16.182], [1.853, 1.781, 16.486], [5.102, 1.637, 17.145], [1.568, 4.465, 19.244], [7.07, 6.93, 16.08], [2.158, 10.341, 14.993], [9.251, 10.757, 18.755], [6.243, 2.095, 11.59], [6.508, 5.944, 19.387], [10.006, 3.041, 11.759], [9.262, 7.577, 18.647]]}, "run_times": ["melt and quench of 2 cells with the learned potential PET-MAD, 64 runs (162 atoms): 2,029 to 4,530 s each on 4 vCPUs (AMD EPYC, Intel Xeon).", "r²SCAN relaxation, 128 runs (162 atoms): 105 to 1,453 s each on 16 vCPUs (AMD EPYC, Intel Xeon).", "HSE06 single point, 4 runs (162 atoms): 361 to 460 s each on 16 vCPUs (AMD EPYC)."]}